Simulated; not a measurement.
{"formula": "MnTa2Se6", "space_group": "C2/m", "property": "electric field gradients and quadrupole couplings", "method": {"name": "r²SCAN+rVV10", "program": "dft", "known_error": "In our tests on 74 crystals, none a known magnet or with a U, 83 quadrupole couplings lay typically 10% from the measured ones, but small ones can be far off, and in four salts with nearly degenerate d orbitals Fe's Mössbauer splittings were mostly 1.6 to 3 times too large."}, "notes": ["The gradients are for atoms at rest. Vzz is the tensor's principal value of largest size. A coupling is the size of eQVzz/h, for the isotope's tabulated quadrupole moment Q (Stone, IAEA, INDC(NDS)-0833, 2021). A site's number counts its element's sites in the structure's order.", "Spin–orbit coupling is left out, which can move the gradients at and beside Ta. In our tests it moved some heavy elements' by next to nothing, and Bi's in Bi₂Se₃ by over half.", "The gradients are those of the magnetic state, whose order, uneven filling of the orbitals or slight distortion can give a site a gradient or an asymmetry that the structure's symmetry forbids. Where it makes a site's atoms differ, the largest is given. An NQR line leaves out the hyperfine field of that order, which would split it.", "The remaining notes are on the crystal's structure and ground state.", "Without a U, r²SCAN+rVV10 can turn an insulating sulfide or selenide with moments into a metal, as r²SCAN did GaV₄S₈ in our tests, though most such metals had no gap in HSE06 either.", "r²SCAN+rVV10 can give a metal moments that are too large, or that the real one lacks, and can choose the wrong order."], "caution": "Some of these results are doubtful; see the notes after them.", "structure": {"cell": {"a": 13.77, "b": 3.522, "c": 8.551, "beta": 107.68}, "sites": [["Mn", "2a", 0, 0, 0], ["Ta", "4i", 0.3281, 0, 0.6508], ["Se", "4i", 0.132, 0, 0.5432], ["Se", "4i", 0.1893, 0, 0.1365], ["Se", "4i", 0.4772, 0, 0.1928]], "relaxed_in": "r²SCAN+rVV10", "starting_structure": "a calculated one from the Alexandria database"}, "values": {"sites": {"Mn": {"Vzz_1e21_V_per_m2": 2.38, "asymmetry": 0.07, "Vzz_axis": "at 78° to its shortest bond (to Se)", "isotope": "55Mn", "quadrupole_coupling_size_MHz": 19.0, "highest_NQR_line_MHz": 5.69}, "Ta": {"Vzz_1e21_V_per_m2": -11.9, "asymmetry": 0.95, "isotope": "181Ta", "quadrupole_coupling_size_MHz": 910, "highest_NQR_line_MHz": 176}, "Se1": {"Vzz_1e21_V_per_m2": 1.03, "asymmetry": 0.84}, "Se2": {"Vzz_1e21_V_per_m2": 10.7, "asymmetry": 0.29}, "Se3": {"Vzz_1e21_V_per_m2": -11.4, "asymmetry": 0.25}}}, "ground_state": {"method": "r²SCAN+rVV10", "program": "dft", "energy_above_hull_meV_per_atom": 30, "magnetic_order": "ferromagnetic", "kind_of_order_is_decided_in_this_method": false}, "notes_on_the_results": {"notes": ["By Löwdin's projections, Mn's d orbitals hold 5.44 electrons, and dxy + dx²−y² − (dxz + dyz)/2 − dz² is +0.04, with z along the axis of Vzz. These counts move charge from anions to cations, so they compare only between sites with like neighbours, and to about 0.03 electron. A positive imbalance makes Vzz more positive, but uneven p orbitals, which aren't counted, often outweigh it.", "At Ta, Se1, Se2 and Se3, a coarser mesh of k-points may change the gradient by up to a quarter, or by 0.04 × 10²¹ V/m² where it is small.", "Where the asymmetry is near 1, Vzz's sign and axis say little.", "The remaining notes are on the crystal's structure and ground state.", "The magnetic order is undecided, since the lowest states are too close to rank with confidence."]}, "run_times": {"this_property": ["r²SCAN+rVV10 single point with electric field gradients, 2 runs (9 atoms, spin-polarised): 93 s (972 k-points) and 3.5 min (2,304 k-points) on 16 vCPUs (AMD EPYC).", "r²SCAN+rVV10 single point (9 atoms, 648 k-points, spin-polarised): 89 s on 16 vCPUs (AMD EPYC).", "Together these used 1.8 vCPU-hours."]}}